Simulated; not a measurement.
{"property": "migration barrier, by several methods", "host": "ZrSiO4", "host_structure": "zircon-type", "defect": "interstitial Ni", "charge": 0, "unpaired_electrons": 0, "definition": "The highest point of the lowest path that was found on which the guest can travel without end in at least one direction, counted from the defect's lowest form (a form is a relaxed local minimum), at a fixed charge and spin. As for diffusion in equilibrium, the path needn't pass through that form, though a guest that starts there has to get out of it first. The guest may take a host atom's site while that atom stays beside it (within 3.3 Å for the lowest form, unless the path has a lower one, and about 4.7 Å on the way, or 0.3 Å more in the larger cell). It leaves out the energy to form the defect, and any trapping at others. That path is r²SCAN's, for travel along [0 0 1]. A rough first look in r²SCAN tried the charges +2, +1 and 0. This one was taken as the lowest of those over part of the gap. It needn't be the stable one at a given Fermi level.", "in_every_method": "The structures are r²SCAN's, in fixed supercells on the host's r²SCAN lattice, and the other methods' values are at those. A method shares the doubts of those that it builds on. There is no zero-point, thermal or spin–orbit term, and the two functionals have no added dispersion term. The values are for supercells with no spin polarisation, and a state with opposite moments on two parts of the defect can be lower.", "check_against_measurements": "The only measured barriers of interstitials in oxides were of H, Li and He in TiO₂, SnO₂ and In₂O₃. The methods agreed far better with each other than with those. The search can miss a lower form or path, which no later method would mend, and a measured barrier can include trapping or be along a harder direction.", "methods": [{"method": "r²SCAN", "program": "dft", "how": "Plane-wave PAW DFT, on the host's r²SCAN lattice, with the supercell fixed and all atoms free. Forms were relaxed from many starts and joined by climbing-image elastic bands, in r²SCAN at 420 eV, in 96 sites with one mean-value k-point. The search then went on from its low forms and hops in 324 sites with the Γ point. In all it took 63 relaxations and 56 bands in r²SCAN. r²SCAN's barrier is from single points on the deciding structures, at 520 eV with one mean-value k-point. Those runs were made earlier, and aren't among the times below.", "known_error": "It missed 5 measured barriers in oxides by 0.42 eV on average (at worst 1.16 too low).", "barrier_eV": 0.04}, {"method": "HSE06", "program": "dft", "how": "r²SCAN's value, plus the change from r²SCAN to HSE06 in self-consistent single points, in 96 sites at 520 eV with one mean-value k-point.", "known_error": "It missed 5 measured barriers in oxides by 0.44 eV on average (at worst 1.17 too low).", "barrier_eV": 0.03}, {"method": "RPA+ on r²SCAN's orbitals", "program": "dft", "how": "r²SCAN's value, plus the change from r²SCAN to exact exchange with random-phase correlation and a local short-range correction, evaluated once on r²SCAN's orbitals. That is for the whole cell of 96 sites at 500 eV, without the cores' correlation, at the one k-point (½, ½, 0).", "known_error": "It missed 5 measured barriers in oxides by 0.47 eV on average (at worst 1.16 too low). Another k-point moved its change by up to 0.24 eV in a test with a small gap, and by 0.03 or less in four others.", "barrier_eV": 0.03, "each_run_with_its_scf": ["25.1 minutes on 32 vCPUs, with 23 GiB", "21.6 minutes on 32 vCPUs, with 23 GiB"]}, {"method": "RPA+ on HSE06's orbitals", "program": "dft", "how": "HSE06's value, plus the change from HSE06 to exact exchange with random-phase correlation and a local short-range correction, evaluated once on HSE06's orbitals. That is for the whole cell of 96 sites at 500 eV, without the cores' correlation, at the one k-point (½, ½, 0).", "known_error": "It missed 5 measured barriers in oxides by 0.47 eV on average (at worst 1.16 too low). Other k-points moved its change by up to 0.05 eV in five hops in Si and Ge.", "barrier_eV": 0.03, "each_run_with_its_scf": ["26.3 minutes on 32 vCPUs, with 34 GiB", "26.1 minutes on 32 vCPUs, with 34 GiB"]}, {"method": "CCSD(T) embedded in RPA+", "program": "dft", "how": "The value in RPA+ on HSE06's orbitals, plus the change when coupled cluster with singles, doubles and perturbative triples replaces it for 50 electrons on and around 1 Ni and 4 O, in the same cell and at the same k-point. It keeps about 8 to 11 virtual natural orbitals for each occupied one, with an MP2 correction for more. The rest of the crystal stays in RPA+.", "known_error": "It missed 5 measured barriers in oxides by 0.46 eV on average (at worst 1.13 too low). A larger region or more virtual orbitals moved it by up to 0.03 eV in five simple closed-shell hops.", "doubts": ["Some of these results are doubtful; see the notes after them."], "barrier_eV": 0.01, "each_run_with_its_scf_and_rpa": ["52.1 minutes on 32 vCPUs, with 34 GiB", "56.9 minutes on 32 vCPUs, with 34 GiB"], "notes_on_the_results": {"doubts": ["In this method r²SCAN's two structures are level within 0.03 eV, so they probably aren't its own minimum and saddle, and its own barrier may be higher."]}}], "warnings_in_those_runs": {"correlation_precision": "With these settings, the correlated method runs partly below double precision."}, "structures": {"about": "r²SCAN's places in the smaller cell, in Å, of the atoms near the change, at the minimum and then at the saddle, where like atoms are paired by nearness. The saddle needn't lie beside the minimum, so the arrows needn't show a single hop, and an atom's periodic image may be nearer to the guest than the place that is shown. A star marks CCSD(T)'s region.", "unit_cell_ang": [[6.624, 0.0, 0.0], [0.0, 6.624, 0.0], [0.0, 0.0, 5.988]], "supercell_ang": [[-6.624, 6.624, 5.988], [6.624, -6.624, 5.988], [6.624, 6.624, -5.988]], "atoms": ["Ni* 0.00 0.00 0.00 → 0.16 -0.24 0.19", "O* -1.74 0.16 0.72 → -1.65 0.22 0.66", "O* 0.61 -1.92 -0.26 → 0.62 -2.05 -0.27", "O* 0.70 1.59 -0.90 → 0.66 1.53 -0.88", "O* 1.93 0.23 1.27 → 1.94 0.26 1.26", "Zr -1.56 -1.95 0.20 → -1.55 -1.95 0.19", "Si 1.92 1.49 0.20 → 1.91 1.51 0.19", "Zr -1.52 1.43 -1.32 → -1.51 1.42 -1.31", "O -1.65 -0.70 -1.76 → -1.60 -0.67 -1.77", "O -0.27 -1.91 2.12 → -0.27 -2.01 2.16", "Si -1.52 1.44 1.72 → -1.51 1.46 1.71", "Zr 1.83 -1.91 1.71 → 1.82 -1.91 1.70", "Si 1.85 -1.89 -1.32 → 1.86 -1.91 -1.33", "O 1.83 -0.66 -2.37 → 1.82 -0.67 -2.37", "O -0.27 1.40 2.76 → -0.26 1.41 2.75", "O -1.50 2.63 0.62 → -1.48 2.65 0.62"]}, "run_times": ["r²SCAN single point, in the DFT code, 2 runs (97 atoms): 13 to 14 s each on 16 vCPUs (AMD EPYC).", "HSE06 single point, in the DFT code, 2 runs (97 atoms): 54 to 57 s each on 16 vCPUs (AMD EPYC).", "RPA+ single point on r²SCAN's orbitals, in the DFT code, 2 runs (97 atoms): 1,300 to 1,510 s each on 32 vCPUs (AMD EPYC).", "RPA+ single point on HSE06's orbitals, in the DFT code, 2 runs (97 atoms): 1,568 to 1,581 s each on 32 vCPUs (AMD EPYC).", "CCSD(T) within RPA+ single point on HSE06's orbitals, in the DFT code, 2 runs (97 atoms): 3,126 to 3,414 s each on 32 vCPUs (AMD EPYC)."]}